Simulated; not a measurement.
{"material": "amorphous Si₄₃N₃₁H₂₆ at 1.986 g/cm³", "nominal_atomic_percent": {"H": 26.0, "N": 31.0, "Si": 43.0}, "how_its_cells_were_made": "Learned potentials (NEPs) cooled 6 melts of about 123 atoms (starting temperature 3300 to 3700 K) at 7.1 to 33 K/ps, at the stated density. Of several coolings of each, the amorphous one of lowest energy was annealed by the learned potential PET-MAD. The amorphous ones were 4 from NEP89 and 2 from the NEP fitted to PBEsol. VASP, in r²SCAN+rVV10 without spin, then relaxed each glass's atoms at 0 K. Springs hindered gas molecules from forming while it was hot. The density is an input. So fast a quench leaves far more dangling bonds than a real film has, and the composition may really crystallise or unmix.", "cell": "Number 2 of 6. One cell's values scatter about the glass's.", "atoms_in_the_cell": {"H": 32, "N": 38, "Si": 53}, "structure": {"method": "A learned potential's quench, last relaxed in r²SCAN+rVV10 by our DFT code.", "cubic_cell_side_angstrom": 11.974, "positions_angstrom": {"H": [[5.07, 7.4, 9.43], [4.74, 2.75, 11.39], [4.29, 10.11, 10.78], [10.37, 8.65, 9.83], [10.41, 4.98, 11.59], [1.64, 1.07, 8.25], [8.16, 5.51, 3.67], [9.82, 7.25, 11.07], [5.48, 4.5, 8.66], [2.93, 6.4, 8.63], [9.6, 6.94, 6.62], [6.14, 1.06, 9.38], [9.97, 4.2, 8.63], [8.3, 5.25, 1.03], [7.74, 3.22, 8.72], [1.93, 2.79, 10.41], [8.3, 4.93, 10.32], [2.33, 8.26, 7.03], [4.23, 3.47, 8.3], [10.86, 3.95, 3.6], [9.48, 2.93, 5.97], [7.25, 6.62, 6.73], [5.39, 3.04, 3.42], [2.15, 10.43, 8.71], [6.27, 3.65, 10.52], [2.9, 9.99, 5.55], [3.21, 3.09, 4.97], [3.0, 7.9, 4.78], [3.14, 0.41, 11.54], [8.0, 0.81, 5.91], [5.64, 1.23, 4.08], [5.25, 10.46, 7.42]], "N": [[5.15, 5.73, 11.6], [2.56, 5.34, 10.7], [6.11, 7.98, 11.81], [0.39, 6.8, 11.63], [2.13, 2.85, 1.9], [0.6, 4.36, 8.73], [4.81, 10.73, 3.88], [4.58, 6.83, 6.76], [3.26, 7.81, 11.35], [1.37, 7.91, 2.1], [11.92, 11.5, 6.89], [0.35, 5.14, 1.52], [7.99, 6.14, 0.64], [10.45, 7.02, 1.69], [1.43, 4.75, 3.9], [11.77, 4.13, 6.01], [4.0, 0.85, 2.0], [2.98, 10.2, 1.03], [11.2, 2.04, 7.83], [4.05, 5.51, 4.35], [4.04, 3.14, 0.04], [2.41, 5.04, 6.58], [7.16, 10.29, 5.56], [9.98, 11.34, 4.97], [8.24, 6.52, 3.66], [5.78, 6.32, 2.34], [1.32, 8.07, 9.45], [4.65, 4.36, 8.1], [10.99, 6.43, 4.44], [5.72, 7.89, 4.8], [4.89, 3.49, 2.67], [8.56, 8.89, 0.7], [6.92, 8.95, 2.93], [3.23, 5.23, 1.6], [9.56, 8.81, 3.48], [0.21, 6.7, 7.06], [11.05, 8.95, 5.78], [6.56, 0.01, 1.94]], "Si": [[0.1, 10.75, 2.77], [11.09, 2.49, 1.23], [8.13, 11.77, 2.67], [0.24, 6.95, 1.39], [9.28, 7.31, 0.45], [11.5, 9.83, 7.23], [6.74, 7.3, 3.38], [11.88, 5.08, 11.8], [0.22, 0.62, 8.21], [6.59, 9.82, 7.22], [9.43, 0.94, 1.19], [11.4, 0.35, 5.42], [1.38, 4.15, 10.27], [8.71, 1.69, 11.08], [8.26, 11.61, 5.03], [11.6, 11.48, 10.23], [3.66, 5.65, 7.61], [10.09, 9.97, 9.18], [7.74, 10.17, 9.35], [7.08, 0.27, 10.25], [9.86, 7.12, 3.31], [1.01, 1.57, 2.16], [0.75, 5.05, 7.15], [10.92, 7.23, 6.0], [8.46, 9.5, 2.33], [4.54, 5.18, 2.73], [5.26, 0.24, 3.04], [11.14, 3.35, 8.95], [1.93, 9.45, 2.29], [3.82, 2.56, 1.65], [4.83, 7.29, 10.9], [11.03, 2.0, 10.86], [1.05, 8.09, 7.76], [2.76, 4.5, 4.98], [1.75, 4.53, 2.2], [3.05, 10.48, 4.15], [11.56, 11.93, 0.77], [7.16, 9.32, 11.67], [1.37, 0.3, 4.04], [3.73, 4.85, 11.92], [4.14, 7.04, 5.11], [6.14, 11.39, 0.32], [3.83, 11.68, 0.69], [10.63, 9.83, 4.34], [7.7, 3.58, 10.17], [6.12, 7.58, 6.61], [6.33, 6.47, 0.67], [3.06, 9.51, 11.43], [1.84, 7.0, 10.76], [10.91, 2.58, 6.21], [11.74, 4.84, 4.4], [6.11, 9.65, 4.29], [1.41, 9.81, 9.87]]}}, "density": {"method": "It's an input.", "g_per_cm3": 1.99}, "pressure": {"method": "The static pressure at that density, in r²SCAN+rVV10 by our DFT code.", "known_error": "It was within 1.5 GPa of VASP's in 19 films. It depends on the quench, and isn't a prediction of a deposited film's stress.", "gpa": -0.2}, "thermal_conductivity": {"method": "Calculated by the harmonic theory of Allen and Feldman, in r²SCAN+rVV10 without spin, by our plane-wave PAW DFT code. That relaxed the cell's atoms again at its volume, to 0.003 eV/Å, and found its force constants by perturbation theory, at 500 eV and the k-point (¼, ¼, ¼). They were interpolated to 4×4×4 wavevectors, with the long-ranged forces of the Born charges. A mode's diffusivity sums its couplings to the others by the heat flux, and we gave that sum's delta function a Gaussian's standard deviation of 1.5 meV, which is four spacings of the lower half of the modes. The modes have Bose–Einstein statistics, and the structure is frozen at every temperature. Anharmonicity, the long free paths of sound waves, any electrons' heat and a film's interfaces are left out.", "known_error": "It failed its check, and can read far too low. For 17 films of silicon nitride, silicon and carbon at room temperature, it gave a median 0.7 of the measured value, and 0.4 to 1.0 for eight in ten. It told them apart no better than one constant does. Hydrogenated silicon came out at a third of the measured value, and a bulk diamond-like carbon at under a tenth. Three carbon films read 0.8 to 1.5 at room temperature, and 0.4 to 0.9 at 100 K.", "at_300_k_w_per_m_k": 0.617, "along_x_y_and_z_at_300_k_w_per_m_k": [0.671, 0.583, 0.598], "by_temperature_w_per_m_k": {"100 K": 0.302, "150 K": 0.425, "200 K": 0.51, "250 K": 0.571, "300 K": 0.617, "400 K": 0.679, "500 K": 0.717, "600 K": 0.741}}, "dielectric_response": {"method": "Perturbation theory in r²SCAN+rVV10 by our DFT code, on a shifted 2×2×2 mesh, with the ions' part from the harmonic modes at Γ. One soft mode can dominate that part in a cell.", "known_error": "These weren't checked against measurements, and defect levels in a quenched cell's gap can inflate them. In 16 cells the electronic constant was a median 7% above that of a method in VASP, and the static one 11%.", "electronic_dielectric_constant": 4.77, "static_dielectric_constant": 7.13, "mean_born_charges_e": {"H": -0.34, "N": -2.53, "Si": 2.02}}, "run_times": ["r²SCAN+rVV10 relaxation, perturbation theory with a field and Allen–Feldman sums in our DFT code (123 atoms): 1,825 s on 16 vCPUs (AMD EPYC)."]}